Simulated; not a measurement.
{"formula": "NaBaAsS3", "space_group": "P2_1/c", "property": "spin–orbit splittings at the band edges", "method": {"name": "r²SCAN with spin–orbit coupling", "program": "dft", "known_error": "In our tests on 11 semiconductors with no atom heavier than tellurium, r²SCAN's split-off energies were typically 5% under the measured ones (in Carrier and Wei, arXiv:cond-mat/0403409), while its gaps are usually too narrow, and its spin splittings have had only one test against measurement (Sakano et al., arXiv:1205.3005)."}, "notes": ["The bands, and so the gap, were made self-consistent with spin–orbit coupling, with no atom moved.", "The crystal has an inversion, which with time reversal keeps every level twofold, so no band's spins are split.", "Coordinates of k are in the reciprocal axes of the conventional cell.", "The remaining notes are on the crystal's structure and ground state.", "The gap in r²SCAN+rVV10 is typically 20 to 30% too narrow, by our tests."], "values": {"r²SCAN_gap_without_the_coupling_eV": 2.14, "r²SCAN_gap_with_the_coupling_eV": 2.14, "valence_top_at": "zone-boundary point k = (0.5, 0, 0)", "conduction_bottom_at": "near k = (0.52, 0, −0.1)", "valence_spin_splitting_meV": 0, "valence_spin_splitting_coefficient_α_eV_Å": 0, "conduction_spin_splitting_meV": 0, "conduction_spin_splitting_coefficient_α_eV_Å": 0}, "structure": {"cell": {"a": 5.971, "b": 14.026, "c": 7.708, "beta": 105.86}, "sites": [["Na", "4e", 0.2327, 0.2078, 0.0617], ["Ba", "4e", 0.3368, 0.5813, 0.7351], ["As", "4e", 0.1275, 0.5977, 0.1782], ["S", "4e", 0.1917, 0.0355, 0.8528], ["S", "4e", 0.247, 0.7121, 0.3879], ["S", "4e", 0.264, 0.1208, 0.3868]], "relaxed_in": "r²SCAN+rVV10", "starting_structure": "a guess, made by putting other elements into another crystal's structure, and relaxing or resizing it with learned potentials"}, "ground_state": {"method": "r²SCAN+rVV10", "program": "dft", "energy_above_hull_meV_per_atom": 0, "magnetic_order": "none"}, "notes_on_the_results": {"notes": ["Without the coupling, neither edge is a threefold level that lies clear of the other bands, so no split-off energy is given."]}, "run_times": {"this_property": ["r²SCAN single point (24 atoms, 18 k-points): 21 s on 4 vCPUs (Intel Xeon).", "r²SCAN single point (24 atoms, 72 k-points): 17 s on 16 vCPUs (Intel Xeon).", "r²SCAN single point with band energies, 3 runs (24 atoms, 18 k-points): from 18 s (bands at 40 k-points) to 21 s (bands at 31 k-points) on 16 vCPUs (Intel Xeon), summing to 60 s.", "r²SCAN+SOC single point with band energies (24 atoms, 18 k-points, with a search for the band edges over many further k-points): 1.7 min on 16 vCPUs (Intel Xeon).", "Together these used 49 vCPU-minutes."]}}